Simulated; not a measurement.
{"formula": "Y5Ir3", "space_group": "P6_3/mcm", "property": "surface energy and work function", "of": {"face": "(0 0 0 1)", "termination": "half a plane of Y, with Y3Ir3 at 1.56 Å beneath it as cut"}, "method": {"name": "r²SCAN on a slab", "program": "dft", "known_error": "In our r²SCAN tests, work functions were 0.2 eV too low on average and up to 0.7 (37 faces of 16 crystals), and five elements' mean surface energies within 21% of measurement; compounds' are untested."}, "notes": ["The surface stress is rough: in our test on one face of a metal, it went from 0.8 to 1.9 N/m with the mesh and the thickness.", "The cut leaves half of one plane on each side, and a face that ends in a whole plane can have very different values.", "The cut breaks 20.1 Y–Ir (3.01 to 3.30 Å) and 13.4 Y–Y (3.13 to 3.48 Å) bonds per nm², for the two new faces together.", "The slab is bare and stoichiometric. A learned potential (PET-OMat) chose its cut and starting positions, from which r²SCAN relaxed it. A reconstruction may have been missed, and no other thickness was tried.", "The values leave out spin–orbit coupling.", "The remaining notes are on the crystal's structure and ground state.", "A real form can lie above another if it is made at high pressure or temperature. DFT can also misrank two forms, as r²SCAN puts rutile above anatase, and hcp Co above bcc."], "structure": {"cell": {"a": 8.307, "c": 6.257}, "sites": [["Y", "4d", "1/3", "2/3", 0], ["Y", "6g", 0.2625, 0, 0.25], ["Ir", "6g", 0.6117, 0, 0.25]], "relaxed_in": "r²SCAN", "starting_structure": "a calculated one from the Materials Project", "slab": {"atoms": 64, "thickness_A": 12.5, "surface_cell": {"a": 8.31, "b": 14.39, "gamma": 90.0}}}, "values": {"surface_energy_J_per_m2": 1.01, "work_function_eV": 2.9, "tensile_surface_stress_averaged_over_directions_N_per_m": 1.0, "outer_atoms_move_out_from_slab_middle_A": {"Y": 0.01}}, "ground_state": {"method": "r²SCAN", "program": "dft", "energy_above_hull_meV_per_atom": 49, "magnetic_order": "none"}, "notes_on_the_results": {"notes": ["Another cut of this face gives 1.01 J/m², as the mean of its two sides.", "The remaining notes are on the crystal's structure and ground state.", "The crystal lies 49 meV per atom above another structure of this formula, one from the Materials Project in space group P4/ncc."]}, "run_times": {"this_property": ["The learned potential PET-OMat, first guess at the structure, which DFT may not use (16 atoms): 7 s on 4 vCPUs (Intel Xeon).", "The learned potential PET-OMat, screening and relaxations of candidate slabs, 4 runs: from 50 s (at most 112 atoms, 1 face) to 5.8 min (at most 112 atoms, 12 faces) on 16 vCPUs (AMD EPYC), summing to 11 min.", "r²SCAN relaxation in a fixed cell, 2 runs (cell with vacuum): 27 s (32 atoms, 25 k-points, 4 steps) and 1.9 min (64 atoms, 15 k-points, 6 steps) on 16 vCPUs (AMD EPYC).", "r²SCAN relaxation in a fixed cell (32 atoms, 30 k-points, cell with vacuum, 4 steps): 2.4 min on 4 vCPUs (Intel Xeon 6975P-C).", "r²SCAN relaxation in a fixed cell (64 atoms, 15 k-points, cell with vacuum, 6 steps): 6 s on one H100 GPU.", "r²SCAN single point (64 atoms, 28 k-points, cell with vacuum): 6 s on one H100 GPU.", "r²SCAN single point, 3 runs: from 51 s (32 atoms, 308 k-points) to 1.8 min (64 atoms, 28 k-points, cell with vacuum) on 16 vCPUs (AMD EPYC), summing to 4.2 min.", "r²SCAN single point, 4 runs: from 62 s (16 atoms, 539 k-points) to 6.2 min (32 atoms, 49 k-points, cell with vacuum) on 4 vCPUs, summing to 11 min.", "Together these used 5.5 vCPU-hours and 12 s of an H100.", "These runs were for 4 cuts of its faces together."]}}